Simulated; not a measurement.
{"formula": "CaNbO3", "space_group": "Pnma", "property": "phonon-limited electrical resistivity", "method": {"name": "Harmonic phonons and their coupling to the electrons by linear response in r²SCAN, without spin–orbit coupling, and then the Boltzmann equation, whose result our own script scales to the converged plasma energy", "program": "dft", "known_error": "In our tests it gave 0.35 to 1.6 times the measured resistivities of 37 compounds, and typically 0.85 times."}, "notes": ["The mesh of phonons stands for a supercell 14 Å wide. The electrons' smearing of 0.4 eV, with which the phonons were calculated, can hide a weak charge-density wave. For the sums over the Fermi surface, the phonons and their coupling were interpolated onto a much denser mesh.", "The resistivity that is given without an axis is the inverse of the conductivity's mean over directions, the mean free path is a mean too, and the plasma energy a root mean square.", "In our tests on 20 superconductors, λ in r²SCAN was typically 1.5 times the value inferred from experiment."], "caution": "Some of these results are doubtful; see the notes after them.", "structure": {"cell": {"a": 5.649, "b": 7.874, "c": 5.497}, "sites": [["Ca", "4c", 0.0514, 0.25, 0.4906], ["Nb", "4a", 0, 0, 0], ["O", "4c", 0.4748, 0.25, 0.5845], ["O", "8d", 0.2044, 0.5444, 0.7001]], "relaxed_in": "r²SCAN", "starting_structure": "a calculated one from the Materials Project"}, "values": {"resistivity_300K_microohm_cm": 23, "resistivity_by_axis_300K_microohm_cm": {"a": 20, "b": 24, "c": 25}, "resistivity_rise_300K_percent_per_K": 0.46, "resistivity_77K_microohm_cm": 1.5, "resistivity_of_8nm_wire_along_best_of_three_axes_300K_microohm_cm": 36, "current_weighted_mean_free_path_300K_nm": 6.7, "drude_lifetime_300K_fs": 13, "electronic_thermal_conductivity_by_wiedemann_franz_300K_W_per_m_K": 32, "plasma_energy_eV": 4.1, "plasma_energy_by_axis_eV": {"a": 4.2, "b": 4.0, "c": 3.9}, "root_mean_square_fermi_speed_1e6_m_per_s": 0.49, "states_of_both_spins_at_fermi_level_per_eV_per_atom": 0.32, "electron_phonon_coupling_lambda": 0.35, "transport_electron_phonon_coupling": 0.4, "phonon_energy_below_which_half_of_the_transport_coupling_lies_meV": 37, "phonon_energy_below_which_half_of_the_resistivity_at_77K_lies_meV": 19}, "ground_state": {"method": "r²SCAN", "program": "dft", "energy_above_hull_meV_per_atom": 62, "magnetic_order": "none"}, "notes_on_the_results": {"notes": ["In μΩ cm, the resistivity is 1207 times the transport coupling, λ_tr, over the square of the plasma energy in eV, times 0.80 for how fully 300 K excites the phonons, and times 0.98 for the rest: the current favours the states that scatter least, and the bands change within kT of the Fermi level. The rise with temperature and the value at 77 K are by Ziman's formula, which at 77 K lay 10 to 80% above the full Boltzmann equation in our tests.", "The wire is a square one along a, the best of three directions at right angles, whose walls scatter every electron diffusely. Wires in other directions may differ: in our two tests on cubic metals, they gave up to 7% more in NiAl, and about twice as much in ReO₃.", "The mean free path isn't scaled to the converged plasma energy, and its convergence with the mesh for the Fermi surface wasn't checked. With an eighth of the points on the mesh for the Fermi surface, the resistivity comes out 3% lower, and changes by up to 4% along single directions, and the wire's differs by 2%. The full mesh's density of states is within 3% of the converged one. The phonons' own mesh wasn't refined. At q = (0, 0.5, 0), q = (0, 0.5, 0.5), q = (0.5, 0.5, 0) and q = (0.5, 0.5, 0.5) in the reciprocal axes of the cell that is given, where a distortion would double the primitive cell, the phonons are merely interpolated, so an instability there could be missed."]}, "run_times": {"this_property": ["r²SCAN single point, 2 runs (20 atoms): 7 s (36 k-points) and 20 s (350 k-points) on 4 vCPUs.", "r²SCAN relaxation (20 atoms, 150 k-points, 3 steps): 35 s on 4 vCPUs (Intel Xeon Platinum 8375C).", "r²SCAN DFPT electron–phonon coupling with its ground state, Boltzmann resistivity and Eliashberg equations (20 atoms, 64 k-points, 8-point q-mesh, 1,728-point fine k- and q-mesh): 86 min on 60 vCPUs (Intel Xeon).", "Together these used 86 vCPU-hours."]}}